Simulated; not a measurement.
{"material": "amorphous SiO₂/largely crystalline HfO₂ with an oxide layer of 75% Th and 25% Mg", "family": "dipole layers between amorphous silica and largely crystalline hafnia", "design": {"dopant": "Th", "codopant": "Mg", "share": 25}, "added_cations_1e14_per_cm2": {"Mg": 1.81, "Th": 5.44}, "method": "Learned potentials made this structure. NEP89 quenched the two films, and PET-MAD relaxed them, and then, with every mass set to 25 u, melted the middle of the stack at 5000 K, held it at 3200 K for 4.5 ps, cooled it to 1400 K in 9 ps and then to 100 K, and relaxed it. r²SCAN at 500 eV (PAW, Γ point, dipole correction) then relaxed it for up to 12 steps, towards 0.12 eV/Å. Atoms tagged 0 stayed where the potentials put them, and those tagged 2 moved as one body. The undoped stacks' and crystalline oxides' values were calculated beforehand in the DFT code, with the same PAW files. A threshold shift is the vacuum step of a blank, which is the same stack with a layer of HfO₂, less this stack's.", "check_against_measurements": "This method missed its check: for six elements, differences between mean shifts were 0.32 V off, where 0.25 was allowed and predicting no change gives 0.44. That supports a large change's direction, and not its size. The other quantities are unchecked. No measured shift was compared for Th.", "limits": "There is no silicon channel, gate metal or fixed charge, and the layer was put at the interface by hand. The potentials have no explicit long-range electrostatics. PET-MAD's energies favour large dipoles more than r²SCAN's do, so it probably exaggerates differences between layers. The slab's free faces can set its gap. The melt's height is fixed by an assumed volume for each oxide, which the added thickness mostly repeats.", "note": "This is one small glass. Its step scatters from glass to glass by 0.6 to 1.2 V, depending on the layer, so only the mean of many is a prediction. A state's shares are as the DFT code divides it among the atoms, and another division would give other shares.", "zero_of_the_shifts": "The blank only adds HfO₂ to HfO₂, which should shift nothing, yet its vacuum step lies 0.26 ± 0.05 V from that of the stack with no layer, for an unknown cause. So the zero of these shifts is unsure by about that much, and those from the blank were mostly more negative than the measured ones.", "threshold_shift_of_all_cells_V": {"mean": -0.426, "standard_error": 0.066, "cells": 126, "mean_from_the_stack_with_no_layer": -0.151}, "r2SCAN": {"vacuum_step_hafnia_less_silica_eV": -1.181, "slab_gap_eV": 4.212, "highest_filled_state_shares": {"O": 0.94, "Si": 0.0, "Hf": 0.04, "Th": 0.02, "Mg": 0.0}, "lowest_empty_state_shares": {"O": 0.4, "Si": 0.0, "Hf": 0.57, "Th": 0.03, "Mg": 0.0}, "threshold_shift_V": 0.183, "largest_force_left_eV_per_angstrom": 0.115, "dopants": {"Mg": {"effective_coordination_number": 4.06, "oxygen_bond_angstrom": 2.04, "share_of_its_oxygens_on_Si": 0.75, "share_of_its_oxygens_on_Hf": 0.38}, "Th": {"effective_coordination_number": 5.87, "oxygen_bond_angstrom": 2.347, "share_of_its_oxygens_on_Si": 0.33, "share_of_its_oxygens_on_Hf": 0.63}}, "Si_O_Si_bridges": 39, "oxygens_on_one_Si": 18, "O_O_bonds": 0}, "structure_from_the_learned_potentials": {"cell_angstrom": [10.5, 10.5, 29.0], "elements": "O O Si Si Si Si O Si O O O Si O O O O O O O O Si Si Si Si O O O O O O O Si O O O O O O Si O Si O O O Si Si Si Si O O Si Si Si O O O Si O O O O O O Si Si Si O O O O O O Hf O O O Hf O Hf O O Hf Hf O Hf O O O O Hf O Hf Hf O O O O O O O O O O O O O O O O Hf O O Hf Hf O Hf O O O O Hf Hf Hf O Hf Hf Hf Hf O O O O O O Hf O O O O Hf Hf O O Hf O Th O O O O Th O O O Th O Th O O O Th O Th Mg Mg O", "tags": "0100001111100111010100100100001000100110110110111110111110110001001100001121112222212221222111221122212121111112122221121212122112112221121121211111111111111111111111", "positions_angstrom": [[1.488, 1.186, 6.854], [3.149, 1.307, 9.767], [5.208, 3.607, 6.198], [2.001, 6.512, 8.419], [0.108, 1.765, 7.549], [2.524, 10.424, 6.628], [9.046, 5.097, 11.495], [8.935, 1.454, 13.959], [1.352, 2.935, 11.146], [7.727, 8.845, 14.731], [9.459, 2.954, 13.602], [10.142, 4.735, 7.849], [2.964, 9.984, 8.147], [8.684, 6.977, 9.537], [4.734, 9.849, 10.301], [7.394, 1.541, 14.481], [0.076, 7.246, 5.055], [9.467, 9.324, 10.56], [6.92, 10.474, 6.067], [6.001, 7.121, 14.756], [5.449, 0.636, 6.401], [6.545, 5.991, 6.34], [3.357, 2.261, 13.72], [3.738, 6.014, 6.063], [5.057, 3.62, 7.815], [6.903, 4.814, 10.083], [7.717, 6.801, 5.584], [5.443, 2.107, 5.721], [2.614, 6.814, 5.231], [1.752, 9.341, 5.697], [2.235, 7.073, 9.884], [5.653, 4.68, 8.878], [9.348, 0.839, 7.039], [1.266, 7.563, 7.423], [6.954, 8.577, 10.444], [9.539, 5.99, 7.028], [3.376, 6.123, 7.648], [4.706, 7.288, 10.833], [8.448, 5.409, 10.026], [9.103, 8.836, 6.17], [5.515, 8.674, 11.087], [0.441, 1.617, 9.116], [10.342, 3.314, 7.068], [9.758, 0.75, 15.18], [4.316, 4.514, 11.758], [9.23, 7.217, 5.984], [7.772, 4.941, 17.172], [6.81, 8.026, 13.656], [4.521, 4.535, 10.1], [9.123, 4.376, 9.004], [1.592, 1.579, 10.303], [4.172, 0.146, 9.026], [3.134, 7.074, 11.228], [5.496, 4.998, 12.742], [0.243, 9.14, 13.025], [1.054, 0.335, 11.279], [10.182, 10.111, 11.81], [7.96, 9.428, 8.264], [9.222, 4.993, 16.542], [9.113, 0.586, 12.553], [6.523, 4.466, 5.772], [3.907, 4.44, 5.635], [3.986, 0.092, 5.881], [8.328, 8.588, 9.648], [1.427, 7.761, 5.806], [8.323, 10.082, 6.837], [3.815, 3.088, 12.38], [2.715, 8.317, 12.11], [5.176, 6.732, 5.873], [1.083, 5.178, 8.459], [6.45, 5.825, 7.991], [5.37, 0.556, 8.02], [7.621, 2.606, 19.855], [1.888, 2.782, 14.234], [7.431, 4.339, 22.123], [2.136, 8.254, 20.403], [0.075, 10.143, 16.585], [9.166, 5.521, 20.381], [7.432, 8.12, 23.502], [0.437, 6.873, 21.92], [3.932, 4.345, 22.132], [5.682, 5.455, 22.406], [3.93, 8.123, 23.508], [0.755, 1.445, 17.638], [5.682, 0.211, 22.415], [0.432, 4.344, 22.132], [9.181, 1.574, 23.895], [1.935, 10.212, 15.804], [2.181, 1.579, 23.902], [3.931, 2.875, 23.526], [5.682, 1.576, 23.892], [0.262, 8.107, 19.921], [7.431, 6.509, 19.715], [2.301, 5.264, 20.281], [2.182, 9.271, 23.939], [2.182, 4.023, 23.945], [4.337, 2.64, 15.026], [4.287, 1.6, 17.595], [9.178, 4.019, 23.944], [0.434, 9.598, 22.122], [3.924, 1.626, 21.939], [5.519, 2.8, 19.955], [2.18, 6.828, 23.886], [10.311, 8.296, 15.849], [7.43, 1.621, 21.937], [9.809, 2.935, 19.727], [3.844, 9.684, 18.585], [8.693, 8.201, 19.994], [9.031, 0.482, 20.296], [6.722, 8.34, 16.496], [7.937, 9.537, 17.516], [3.92, 6.874, 21.922], [7.497, 9.8, 19.444], [0.434, 8.121, 23.507], [5.684, 9.267, 23.934], [2.182, 0.217, 22.42], [7.432, 9.594, 22.116], [5.418, 9.883, 16.16], [1.047, 4.296, 17.778], [3.93, 9.598, 22.122], [3.489, 9.044, 16.592], [0.432, 2.874, 23.527], [4.074, 4.148, 19.705], [9.183, 6.824, 23.874], [0.418, 1.143, 19.594], [9.182, 5.455, 22.406], [2.181, 5.461, 22.411], [4.027, 0.982, 19.561], [2.716, 2.707, 19.33], [5.685, 4.021, 23.945], [5.573, 5.647, 20.258], [2.165, 0.447, 20.329], [5.68, 6.827, 23.873], [0.433, 1.626, 21.94], [7.432, 2.872, 23.523], [0.193, 9.705, 18.675], [5.792, 0.175, 20.299], [9.18, 9.264, 23.932], [4.893, 7.44, 17.052], [0.41, 4.696, 19.601], [9.183, 0.211, 22.415], [7.594, 4.36, 18.727], [7.43, 6.868, 21.918], [2.264, 9.463, 13.643], [3.31, 0.655, 13.46], [6.152, 1.608, 16.252], [5.783, 8.854, 12.689], [2.393, 7.626, 17.499], [0.145, 6.034, 14.052], [2.56, 5.014, 15.579], [3.873, 7.573, 19.463], [7.402, 6.542, 17.555], [0.242, 6.565, 18.731], [3.01, 5.583, 11.939], [0.716, 6.238, 16.386], [3.177, 8.153, 14.793], [0.55, 4.223, 12.804], [4.076, 4.633, 17.802], [6.594, 4.227, 16.275], [7.89, 7.107, 12.903], [4.653, 5.539, 15.677], [7.346, 1.44, 18.359], [2.436, 2.854, 16.81], [9.577, 7.776, 13.99], [7.358, 5.279, 12.485], [6.228, 8.161, 19.403]]}, "structure_after_r2SCAN": {"cell_angstrom": [10.5, 10.5, 29.0], "elements": "O O Si Si Si Si O Si O O O Si O O O O O O O O Si Si Si Si O O O O O O O Si O O O O O O Si O Si O O O Si Si Si Si O O Si Si Si O O O Si O O O O O O Si Si Si O O O O O O Hf O O O Hf O Hf O O Hf Hf O Hf O O O O Hf O Hf Hf O O O O O O O O O O O O O O O O Hf O O Hf Hf O Hf O O O O Hf Hf Hf O Hf Hf Hf Hf O O O O O O Hf O O O O Hf Hf O O Hf O Th O O O O Th O O O Th O Th O O O Th O Th Mg Mg O", "tags": "0100001111100111010100100100001000100110110110111110111110110001001100001121112222212221222111221122212121111112122221121212122112112221121121211111111111111111111111", "positions_angstrom": [[1.488, 1.186, 6.854], [3.158, 1.343, 9.718], [5.208, 3.607, 6.198], [2.001, 6.512, 8.419], [0.108, 1.765, 7.549], [2.524, 10.424, 6.628], [9.05, 5.142, 11.443], [8.689, 1.706, 13.619], [1.364, 3.041, 11.007], [7.6, 8.929, 14.52], [9.114, 3.271, 13.36], [10.142, 4.735, 7.849], [2.964, 9.984, 8.147], [8.607, 6.986, 9.523], [4.745, 9.912, 10.302], [7.114, 1.687, 13.991], [0.076, 7.246, 5.055], [9.508, 9.391, 10.428], [6.92, 10.474, 6.067], [5.909, 7.172, 14.621], [5.449, 0.636, 6.401], [6.545, 5.991, 6.34], [3.26, 2.322, 13.444], [3.738, 6.014, 6.063], [5.057, 3.62, 7.815], [6.893, 4.7, 10.021], [7.717, 6.801, 5.584], [5.443, 2.107, 5.721], [2.614, 6.814, 5.231], [1.752, 9.341, 5.697], [2.181, 7.028, 9.895], [5.653, 4.68, 8.878], [9.348, 0.839, 7.039], [1.266, 7.563, 7.423], [6.996, 8.689, 10.483], [9.539, 5.99, 7.028], [3.376, 6.123, 7.648], [4.71, 7.345, 10.652], [8.381, 5.408, 10.009], [9.103, 8.836, 6.17], [5.517, 8.704, 11.016], [0.425, 1.603, 9.109], [10.342, 3.314, 7.068], [9.471, 1.004, 14.862], [4.386, 4.608, 11.698], [9.23, 7.217, 5.984], [7.587, 5.064, 16.724], [6.742, 8.004, 13.504], [4.488, 4.661, 10.048], [9.116, 4.398, 8.997], [1.62, 1.65, 10.242], [4.172, 0.146, 9.026], [3.171, 7.15, 11.156], [5.59, 4.985, 12.693], [0.089, 9.301, 12.874], [1.092, 0.421, 11.262], [10.122, 10.278, 11.647], [7.96, 9.428, 8.264], [9.014, 5.13, 16.042], [9.072, 0.869, 12.227], [6.523, 4.466, 5.772], [3.907, 4.44, 5.635], [3.986, 0.092, 5.881], [8.324, 8.602, 9.629], [1.427, 7.761, 5.806], [8.323, 10.082, 6.837], [3.793, 3.17, 12.168], [2.702, 8.459, 11.897], [5.176, 6.732, 5.873], [1.083, 5.178, 8.459], [6.45, 5.825, 7.991], [5.37, 0.556, 8.02], [7.394, 2.78, 19.43], [1.74, 2.738, 13.904], [7.186, 4.526, 21.676], [1.887, 8.419, 20.031], [-0.248, 10.297, 16.216], [8.904, 5.676, 19.945], [7.187, 8.307, 23.055], [0.192, 7.06, 21.474], [3.687, 4.531, 21.686], [5.437, 5.642, 21.959], [3.685, 8.31, 23.061], [0.482, 1.608, 17.23], [5.437, 0.398, 21.968], [0.187, 4.53, 21.685], [8.936, 1.761, 23.448], [1.69, 10.361, 15.459], [1.936, 1.766, 23.455], [3.686, 3.062, 23.079], [5.437, 1.763, 23.446], [0.039, 8.273, 19.483], [7.226, 6.684, 19.259], [2.082, 5.45, 19.84], [1.937, 9.458, 23.492], [1.937, 4.21, 23.498], [4.157, 2.806, 14.756], [4.054, 1.74, 17.208], [8.933, 4.206, 23.497], [0.19, 9.784, 21.676], [3.679, 1.812, 21.492], [5.297, 2.985, 19.553], [1.935, 7.015, 23.439], [10.137, 8.432, 15.549], [7.185, 1.808, 21.49], [9.581, 3.11, 19.307], [3.599, 9.841, 18.216], [8.466, 8.38, 19.587], [8.794, 0.681, 19.871], [6.472, 8.467, 16.278], [7.83, 9.754, 17.084], [3.675, 7.06, 21.475], [7.304, 10.0, 18.995], [0.189, 8.308, 23.06], [5.439, 9.454, 23.487], [1.937, 0.404, 21.973], [7.187, 9.781, 21.669], [5.181, 10.005, 15.856], [0.818, 4.441, 17.382], [3.685, 9.785, 21.676], [3.239, 9.186, 16.244], [0.186, 3.061, 23.08], [3.838, 4.293, 19.278], [8.938, 7.011, 23.427], [0.185, 1.32, 19.179], [8.937, 5.642, 21.959], [1.936, 5.648, 21.964], [3.792, 1.134, 19.148], [2.473, 2.869, 18.934], [5.44, 4.208, 23.498], [5.348, 5.858, 19.798], [1.921, 0.615, 19.903], [5.435, 7.014, 23.426], [0.188, 1.813, 21.493], [7.187, 3.059, 23.076], [-0.048, 9.89, 18.286], [5.564, 0.328, 19.861], [8.935, 9.451, 23.485], [4.596, 7.55, 16.718], [0.176, 4.857, 19.186], [8.938, 0.398, 21.968], [7.395, 4.485, 18.272], [7.185, 7.054, 21.472], [2.113, 9.631, 13.351], [3.326, 0.724, 13.229], [5.943, 1.698, 15.854], [5.664, 8.835, 12.612], [2.135, 7.791, 17.206], [0.047, 6.208, 13.74], [2.29, 5.06, 15.152], [3.638, 7.749, 19.073], [7.228, 6.648, 17.139], [-0.038, 6.705, 18.324], [3.129, 5.721, 11.988], [0.554, 6.396, 16.032], [2.921, 8.236, 14.498], [0.509, 4.359, 12.617], [3.855, 4.748, 17.378], [6.418, 4.347, 15.823], [7.81, 7.036, 12.813], [4.418, 5.636, 15.304], [7.106, 1.598, 17.951], [2.175, 2.948, 16.423], [9.431, 7.898, 13.729], [7.579, 5.018, 12.801], [6.079, 8.362, 18.729]]}, "run_times": ["melt and quench of 2 cells with the learned potential PET-MAD, 64 runs (166 atoms): 3,061 to 6,061 s each on 4 vCPUs (AMD EPYC, Intel Xeon).", "r²SCAN relaxation, 127 runs (166 atoms): 162 to 914 s each on 16 vCPUs (AMD EPYC, Intel Xeon).", "HSE06 single point, 4 runs (166 atoms): 492 to 948 s each on 16 vCPUs (AMD EPYC, Intel Xeon)."]}